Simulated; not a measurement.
{"reaction": "Cu(hfac)2(NCMe) → Cu(hfac)2 + MeCN", "what": "Loss of NCMe from (acetonitrile)bis(hexafluoroacetylacetonato)copper as a neutral molecule, in the gas", "ligands": {"hfac": "hexafluoroacetylacetonato", "NCMe": "acetonitrile"}, "about": "Each species is calculated as one uncharged molecule in vacuum, in its lowest form found, whatever its form in a real solid, liquid or vapour. Molecules are chosen to fill series, and some have never been made.", "series": ["Loss of L from Cu(hfac)2L as a neutral molecule, in the gas"], "method": {"program": "The DFT code, in Gaussian basis sets, with all electrons and scalar relativity (X2C).", "structures": "Shapes, conformers and spins were searched with the learned potential OrbMol-v2. The lowest few of each spin were then relaxed in PBE0-D3(BJ), which also gave the harmonic vibrations. That used x2c-TZVPPall on C and H, and the energies' basis on other atoms.", "energies": "Single points on those structures, each with a search for lower electronic states, in x2c-TZVPPall (quadruple zeta from K on) with added diffuse functions, and with no counterpoise correction. Open shells are unrestricted, and so is a singlet where that lowers it. Each species has the spin that is lowest in ωB97M-V, which is the main method. ωB97M(2) is a double hybrid. Its second-order term can fail badly for a partly filled d shell, above all in the first row.", "thermal_terms": "An ideal gas at 1 bar, of rigid rotors with PBE0-D3(BJ)'s unscaled harmonic vibrations. The entropy of modes under about 100 cm⁻¹ is damped by Grimme's formula. Only one conformer counts, so entropies and free energies of floppy molecules are rough. All the methods share these terms, and the spin–orbit shift.", "charges_and_bond_orders": "Intrinsic charges and spin populations come from the DFT code's own form of intrinsic atomic orbitals, and bond orders are Wiberg–Mayer indices in similar orbitals.", "spin_orbit_coupling": "Only degenerate radicals' first-order lowering is counted, from their PBE0 orbitals, or for a free atom from the DFT code's built-in PBE atom."}, "check_against_measurements": "On 25 measured binding enthalpies of neutral ligands (mostly CO on transition metals, and amines and ethers on group 13), ωB97M-V is off by a mean of 13 kJ/mol (12%), and misses the marks that were set beforehand. Its changes between like molecules are 52% off, and 23 of the 27 clear ones have the right sign. The other methods' mean errors are PBE0-D3(BJ) 14% (a miss), r²SCAN-D4 17% (a miss), ωB97M(2) 27% (a miss), CCSD(T) 9.9% on 18. CCSD(T)'s leaves out 2 cases with a free Cu atom or opposed spins, withheld by a rule made after this check showed that such values can be far off.", "check_of_the_search": "Of 139 random reactions that were searched again, with 2.5 times the effort and other random starts, 0 of 263 species and 2 of 32 saddles came out over 4 kJ/mol lower. The largest fall in a barrier was 41 kJ/mol (13%). The reaction enthalpies moved by a mean of 0.1 kJ/mol (0.04%). That leaves out 1 whose repeat hadn't ended.", "products_less_reactants": {"enthalpy_at_298_K_kJ_per_mol": {"ωB97M-V": 44.7, "PBE0-D3(BJ)": 41.3, "r²SCAN-D4": 44.2, "ωB97M(2)": 43.2}, "agreement": "The 4 values agree on its sign. They span 3 kJ/mol, or 8% of ωB97M-V's.", "its_parts_kJ_per_mol": {"ωB97M-V electronic energy": 49.4, "spin–orbit shift": 0.0, "PBE0-D3(BJ) zero-point energy": -1.8, "heating to 298 K": -2.8}, "PBE0-D3(BJ)_entropy_at_298_K_J_per_mol_K": 132, "ωB97M-V_Gibbs_energy_at_1_bar_kJ_per_mol": {"298 K": 5, "500 K": -25, "700 K": -56}, "D3(BJ)_dispersion's_part_of_PBE0's_value_kJ_per_mol": 16.5}, "the_broken_bond_in_PBE0-D3(BJ)": {"ligand": "NCMe", "distances_Å": {"Cu–N": 2.418}, "bond_order": 0.09, "relaxed_force_constant_N_per_m": 17, "ligand's_intrinsic_charge_e": 0.02, "ligand's_Bader_charge_e": 0.04, "electronic_energy_to_part_the_unrelaxed_fragments_kJ_per_mol": 52, "their_relaxation_afterwards_kJ_per_mol": {"the rest": -6, "the ligand": 0}}, "ceilings_on_the_rate": {"method": "A rough ceiling, as no path was searched: the equilibrium constant, times the rate at which the two products would rejoin if every collision of hard spheres 5 Å across did so, and at most kT/h. A barrier to rejoining, a change of spin or the need to line up makes the real rate lower, perhaps by powers of ten. It's the forward rate alone, in the high-pressure limit, so a small molecule at a reactor's pressure can be far slower, and a surface far faster. The rates aren't checked against measurements, and an error of 10 kJ/mol changes one 8-fold at 300 °C. The methods share their entropies, whose error can be tenfold too, and isn't in the spread.", "200 °C": {"log10_of_the_rate_per_s": {"ωB97M-V": 12.1, "PBE0-D3(BJ)": 12.5, "r²SCAN-D4": 12.2, "ωB97M(2)": 12.3}, "spread_across_methods_in_powers_of_ten": 0.4, "in_ωB97M-V": {"set_by": "the products' parting", "ΔH_kJ_per_mol": 42, "log10_of_the_prefactor_of_exp(−ΔH/RT)_per_s": 16.7}}, "300 °C": {"log10_of_the_rate_per_s": {"ωB97M-V": 13.1, "PBE0-D3(BJ)": 13.1, "r²SCAN-D4": 13.1, "ωB97M(2)": 13.1}, "spread_across_methods_in_powers_of_ten": 0.0, "at the cap that kT/h sets": ["PBE0-D3(BJ)", "r²SCAN-D4", "ωB97M(2)"], "in_ωB97M-V": {"set_by": "the products' parting", "ΔH_kJ_per_mol": 40, "log10_of_the_prefactor_of_exp(−ΔH/RT)_per_s": 16.7}}, "400 °C": "In every method it's at the cap that kT/h sets, 10^13.1 per s, so the energies don't limit it."}, "species": [{"species": "Cu(hfac)2(NCMe)", "name": "(acetonitrile)bis(hexafluoroacetylacetonato)copper", "formula": "C12H5CuF12NO4", "spin": "doublet", "⟨S²⟩_in_ωB97M-V": 0.752, "starts_relaxed": {"by the learned potential": 48, "by DFT, until clearly higher": 3}, "in_PBE0-D3(BJ)": {"bonds_to_the_centre": [{"ligand": "hfac", "count": 2, "binds": "by 2 of its 2 possible donor atoms", "distances_Å": {"Cu–O": [1.926, 1.933]}, "sum_of_those_bonds'_orders": 0.54, "ligand's_intrinsic_charge_e": -0.67}, {"ligand": "NCMe", "count": 1, "distances_Å": {"Cu–N": 2.418}, "bond_order": 0.09, "relaxed_force_constant_N_per_m": 17, "ligand's_intrinsic_charge_e": 0.02}], "angles_degrees": {"N–Cu–O": [87, 98], "O–Cu–O": [87, 88, 92, 174]}, "centre's_charge_e": {"intrinsic": 1.32, "Bader": 1.31}, "centre's_intrinsic_spin_population": 0.71, "dipole_moment_D": 4.73, "highest_filled_level_eV": -7.76, "orbital_gap_eV": 4.74, "zero_point_energy_kJ_per_mol": 477.3, "entropy_at_298_K_J_per_mol_K": 825, "strongest_harmonic_infrared_bands_[cm⁻¹,km/mol]": [[1190, 536], [1241, 968], [1280, 942], [1596, 444], [1705, 877]], "atoms_Å": "Cu 0.000 0.000 0.000; F -1.952 3.885 1.622; C -2.301 3.501 0.395; F -3.596 3.778 0.230; F -1.611 4.224 -0.482; C -1.994 2.004 0.209; O -0.779 1.735 0.306; C -3.051 1.128 -0.026; C -2.824 -0.238 -0.123; C -4.017 -1.172 -0.379; F -4.084 -2.117 0.552; F -5.182 -0.528 -0.403; F -3.861 -1.773 -1.567; O -1.735 -0.850 -0.042; H -4.054 1.511 -0.104; F 1.711 -3.821 -1.728; C 2.280 -3.484 -0.562; F 1.769 -4.265 0.384; F 3.582 -3.746 -0.658; C 1.989 -2.005 -0.263; O 0.769 -1.769 -0.114; C 3.050 -1.112 -0.206; C 2.825 0.236 0.066; C 4.035 1.176 0.203; F 5.192 0.551 -0.025; F 4.078 1.683 1.434; F 3.934 2.182 -0.660; O 1.731 0.813 0.233; H 4.057 -1.467 -0.343; C -0.858 -2.037 -3.816; C -0.417 -0.891 -3.055; N -0.072 0.000 -2.417; H -0.226 -2.893 -3.577; H -1.889 -2.272 -3.550; H -0.797 -1.828 -4.883"}}, {"species": "Cu(hfac)2", "name": "bis(hexafluoroacetylacetonato)copper", "formula": "C10H2CuF12O4", "spin": "doublet", "⟨S²⟩_in_ωB97M-V": 0.752, "starts_relaxed": {"by the learned potential": 32, "by DFT, until clearly higher": 3}, "in_PBE0-D3(BJ)": {"bonds_to_the_centre": [{"ligand": "hfac", "count": 2, "binds": "by 2 of its 2 possible donor atoms", "distances_Å": {"Cu–O": [1.911, 1.911]}, "sum_of_those_bonds'_orders": 0.57, "ligand's_intrinsic_charge_e": -0.65}], "angles_degrees": {"O–Cu–O": [88, 92, 180]}, "centre's_charge_e": {"intrinsic": 1.3, "Bader": 1.28}, "centre's_intrinsic_spin_population": 0.69, "dipole_moment_D": 0.0, "highest_filled_level_eV": -8.12, "orbital_gap_eV": 4.75, "zero_point_energy_kJ_per_mol": 356.3, "entropy_at_298_K_J_per_mol_K": 715, "strongest_harmonic_infrared_bands_[cm⁻¹,km/mol]": [[1210, 984], [1241, 1064], [1278, 992], [1544, 457], [1695, 914]], "atoms_Å": "Cu 0.000 0.000 0.000; F -4.083 0.691 1.952; C -4.118 0.530 0.632; F -5.036 1.362 0.139; F -4.506 -0.715 0.370; C -2.723 0.782 0.035; O -1.848 0.007 0.487; C -2.563 1.794 -0.903; C -1.314 2.043 -1.458; C -1.168 3.169 -2.495; F -0.293 4.074 -2.063; F -0.723 2.670 -3.646; F -2.323 3.790 -2.732; O -0.235 1.451 -1.221; H -3.410 2.387 -1.202; F 0.293 -4.092 2.025; C 1.162 -3.189 2.472; F 2.317 -3.809 2.710; F 0.708 -2.704 3.625; C 1.311 -2.052 1.448; O 0.232 -1.460 1.210; C 2.563 -1.794 0.903; C 2.726 -0.773 -0.025; C 4.124 -0.511 -0.609; F 5.040 -1.346 -0.119; F 4.507 0.732 -0.328; F 4.098 -0.655 -1.931; O 1.851 0.003 -0.475; H 3.410 -2.388 1.201"}}, {"species": "MeCN", "name": "acetonitrile", "formula": "C2H3N", "smiles": "CC#N", "spin": "singlet"}], "run_times": ["search over shapes, conformers and spins, with the learned potential OrbMol-v2, 3 runs (6 to 35 atoms): 12 to 225 s each on 4 vCPUs (AMD EPYC, Intel Xeon).", "PBE0-D3(BJ) relaxations and vibrations, in the DFT code (35 atoms): 1,595 s on 32 vCPUs (AMD EPYC).", "single points in four functionals, with PBE0's charges and bond orders, in the DFT code (35 atoms): 492 s on 32 vCPUs (AMD EPYC).", "PBE0-D3(BJ) relaxations and vibrations, in the DFT code (29 atoms): 4,206 s on 16 vCPUs (AMD EPYC).", "single points in four functionals, with PBE0's charges and bond orders, in the DFT code (29 atoms): 487 s on 16 vCPUs (AMD EPYC).", "PBE0-D3(BJ) relaxations and vibrations, in the DFT code (6 atoms): 22 s on 4 vCPUs (AMD EPYC).", "single points in four functionals, with PBE0's charges and bond orders, in the DFT code (6 atoms): 14 s on 4 vCPUs (AMD EPYC).", "PBE0-D3(BJ) single points of the two unrelaxed fragments, in the DFT code (29 atoms): 57 s on 16 vCPUs (AMD EPYC)."]}